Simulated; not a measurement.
{"formula": "SrAu2Ga", "space_group": "R-3m", "property": "relaxed structure and formation energy", "method": {"name": "r²SCAN", "program": "our DFT code", "known_error": "On alloys and other crystals with few anions or none in our tests, it missed measured formation enthalpies by 0.05 eV per atom and volumes by 1.5% on average. Its competing phases and elements may have used any of our builds. Put on one zero, their energies agreed within 0.13 meV per atom in nine of ten, but about one magnetic run in fifty ended in another state."}, "notes": ["A learned potential took the relaxation's first steps, and DFT finished it. No distortion of lower symmetry was looked for, except any that an order of spins or orbitals brings, so the crystal may be unstable against one.", "The values with spin–orbit coupling rest on a further run, with no atom moved. All the others leave it out. In our tests on six compounds, our DFT code and VASP differed by 0.01 eV per atom on average in the coupling's effect on the formation energy.", "The hull is built from a list of measured and predicted phases of these elements, in the same method. Most of those were relaxed by a learned potential and then loosely by DFT, which in a few left the potential's cell as it was.", "In our tests the cohesive energies of 22 transition metals missed by 0.4 eV per atom on average, and a compound carries its elements' errors in proportion.", "The states at the Fermi level are averaged over about 0.1 eV.", "The formation energy is relative to fcc Sr (ferromagnetic in r²SCAN, unlike the real metal; the moments lower that metal by about 8 meV per Sr atom), fcc Au and α-Ga."], "values": {"formation_energy_eV_per_atom": -0.611, "energy_above_hull_meV_per_atom": 87, "cohesive_energy_eV_per_atom": 3.48, "band_gap_eV": 0.0, "states_at_fermi_level_per_eV_per_atom": 0.4, "unenhanced_sommerfeld_coefficient_mJ_per_K2_per_mol_of_atoms": 0.95, "density_g_per_cm3": 9.65, "volume_Å3_per_atom": 23.71, "magnetic_order": "none", "formation_energy_with_spin_orbit_eV_per_atom": -0.622, "band_gap_with_spin_orbit_eV": 0.0, "states_at_fermi_level_with_spin_orbit_per_eV_per_atom": 0.38, "dimensions_of_bonding": 3, "is_polar": false, "nearest_neighbours_Å": {"Au–Ga": 2.68, "Sr–Au": 3.32}, "neighbours": {"Sr": "8 Au at 3.32 Å and 6 Ga at 3.75 Å", "Au": "3 Ga at 2.68 Å, 3 Au at 2.89 Å and 4 Sr at 3.32 Å", "Ga": "6 Au at 2.68 Å and 6 Sr at 3.75 Å [distorted icosahedron]"}, "lowest_mixture_of_other_formulas": [{"formula": "SrAu2Ga2", "space_group": "P4/nmm", "share_of_atoms": 0.625, "formation_energy_eV_per_atom": -0.64, "structure_is_from": "the Materials Project"}, {"formula": "SrAu2", "space_group": "Imma", "share_of_atoms": 0.375, "formation_energy_eV_per_atom": -0.793, "structure_is_from": "the Materials Project"}], "energy_above_that_mixture_meV_per_atom": 87}, "structure": {"cell": {"a": 4.509, "c": 16.16}, "sites": [["Sr", "3a", 0, 0, 0], ["Au", "6c", 0, 0, 0.2053], ["Ga", "3b", 0, 0, 0.5]], "relaxed_in": "r²SCAN", "before_relaxation": {"source": "a calculated one from the Alexandria database", "space_group": "R-3m", "cell": {"a": 4.576, "c": 16.131}, "sites": [["Sr", "3a", 0, 0, 0], ["Au", "6c", 0, 0, 0.2078], ["Ga", "3b", 0, 0, 0.5]]}}, "notes_on_the_results": {"notes": ["Another structure of this formula, one from Alexandria in space group Pnma, lies 56 meV per atom below the crystal. That structure has a formation energy of −0.667 eV per atom and 22.1 Å³ per atom, and is listed with 16 atoms in its primitive cell. On its own mesh of k-points, that structure's gap is zero in r²SCAN.", "The relaxed crystal is itself among the listed phases, one built by analogy with a form of SrCu₂Ga.", "No lower state came from starting with parallel spins."]}, "run_times": {"relaxation_and_ground_state": ["The learned potential PET-MAD, first guess at the structure, which DFT may not use (4 atoms): 13 s on 4 vCPUs (AMD EPYC).", "Our DFT code, r²SCAN single point, 4 runs (4 atoms): from 7 s (320 k-points, light settings) to 11 s (320 k-points, spin-polarised, light settings) on 4 vCPUs (Intel Xeon), summing to 38 s.", "Our DFT code, r²SCAN relaxation (4 atoms, 448 k-points, 5 steps): 19 s on 4 vCPUs (Intel Xeon).", "Our DFT code, r²SCAN relaxation (4 atoms, 2,560 k-points, 5 steps): 34 s on 16 vCPUs (Intel Xeon).", "Our DFT code, r²SCAN single point with band energies (4 atoms, 675 k-points, bands at 264 k-points): 28 s on 4 vCPUs (Intel Xeon).", "Our DFT code, r²SCAN single point with density of states (4 atoms, 1,600 k-points): 19 s on 4 vCPUs (Intel Xeon).", "Our DFT code, r²SCAN+SOC single point with density of states (4 atoms, 1,600 k-points): 24 s on 16 vCPUs (Intel Xeon).", "Together these used 23 vCPU-minutes."]}}